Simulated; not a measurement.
{"formula": "LiCl", "space_group": "Fm-3m", "property": "the optical frequencies, with the atoms that move in each", "method": {"name": "lattice dynamics at Γ, starting from the crystal as relaxed in vdW-DF3-opt2", "program": "VASP 6.6.1", "run_in": "vdW-DF3-opt2", "as_run": ["VASP calculated the vibrations at Γ from displacements in vdW-DF3-opt2, for the relaxed crystal."], "in_general": "The harmonic frequencies at the zone centre of the primitive cell are calculated in the ground state's own method and magnetic order, for a metal or an insulator. They leave out the longitudinal shift, anharmonicity and the rest of the zone, so they can't show that a crystal is stable. Against 15 or more crystals' measurements, r²SCAN's and HSE06's highest frequency was typically 2 or 3% off, more if soft. Our DFT code gives the force constants, or VASP the forces on displaced atoms, from which our own scripts take them. The scripts impose the crystal's symmetry and the acoustic sum rule, and find the modes."}, "notes": ["VASP calculated the vibrations at Γ from displacements in vdW-DF3-opt2, for the relaxed crystal."], "structure": {"cell": {"a": 5.077}, "sites": [["Li", "4a", 0, 0, 0], ["Cl", "4b", 0.5, 0.5, 0.5]], "relaxed_in": "vdW-DF3-opt2", "starting_structure": "a measured one from the Crystallography Open Database"}, "values": {"lowest_optical_vibration_at_Γ_in_cm⁻¹": 204, "highest_vibration_at_Γ_without_the_longitudinal_shift_in_cm⁻¹": 204}, "notes_on_the_results": {"notes": ["Optical vibrations at Γ in cm⁻¹: 204 (×3). Its kinetic energy is 84% Li and 16% Cl. In a polar crystal these are the transverse frequencies.", "Each element's frequency in cm⁻¹, if one of its atoms moved in every primitive cell, all in step, with the other atoms held, as a root mean square over sites and directions: Li 186 and Cl 82. That leaves out the forces between an atom and its own copies, the nearest 3.6 Å away, so an atom that moved alone could be far faster. The root mean square of all the frequencies at Γ, with the three acoustic ones as zero, is 144 cm⁻¹."]}, "run_times": {"this_calculation": ["VASP, vdW-DF3-opt2 forces in one displaced cell for Γ phonons, 2 runs (2 atoms, 7×7×7 k-mesh): 10 to 13 s each on 16 vCPUs (Intel Xeon)."]}}